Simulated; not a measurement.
{"formula": "Ga3AlN4", "space_group": "P-43m", "property": "point defect", "of": {"defect": "Al vacancy"}, "method": {"name": "r²SCAN supercell at one k-point, searched from several starting structures in PBEsol, corrected for its size, and set against HSE06's band edges", "program": "VASP 6.6.1, with our DFT code for the band edges and the permittivity, and pydefect 0.10.1 for the correction", "known_error": "This sort of defect wasn't checked systematically, but donors' levels deeper than 0.1 eV were 0.4 eV from measured ones on average, and anion vacancies' 0.6 eV, and localised holes were up to 0.8 eV too deep; formation energies were 0.5 eV off for Schottky and Frenkel pairs, nearly all in halides, and a like calculation of neutral oxygen vacancies was 0.8 eV off."}, "notes": ["At a charge of −1 or above, the vacancy's holes can bond the anions around it in many ways. So further starting structures brought those anions together, or moved one towards the empty site. The most promising new structures, if any, were also relaxed in r²SCAN, and count where it finds them clearly lower. A still lower one isn't ruled out.", "N₂ is taken as no richer than at 1000 K and 1 bar, and all else is at 0 K.", "The remaining notes are on the crystal's structure and ground state.", "The gap in r²SCAN is typically 20 to 30% too narrow, by our tests."], "caution": "Some of these results are doubtful; see the notes after them.", "values": {"host_band_gap_eV": 3.63, "stable_charges": null, "transition_levels": [{"charges": "-1/-2", "above_valence_band_eV": null, "below_conduction_band_eV": null}, {"charges": "-2/-3", "above_valence_band_eV": 2.94, "below_conduction_band_eV": 0.69, "kind": "hole localised at the defect"}], "formation_energy_with_fermi_level_at_valence_band_top_eV": {"+3": 4.7, "+2": 5.48, "+1": 6.66, "-1": null, "-2": 11.27, "-3": 14.21}, "formation_energy_with_fermi_level_in_mid_gap_eV": 7.64, "growth_for_these_energies": {"favours_the_defect": "most", "chemical_potentials_from_elements_at_0_K_eV": {"Al": -2.23}, "in_equilibrium_with": ["the phases into which the crystal would decompose, in its place", "N₂ gas at 1000 K and 1 bar", "solid AlN from the Materials Project"]}, "opposite_growth": {"chemical_potentials_from_elements_at_0_K_eV": {"Al": -1.96}, "in_equilibrium_with": ["the phases into which the crystal would decompose, in its place", "elemental Ga", "solid AlN from the Materials Project", "solid GaN from the Materials Project"], "adds_to_formation_energy_eV": 0.28}, "unpaired_electrons": {"-2": 1, "-3": 0}}, "structure": {"cell": {"a": 4.466}, "sites": [["Ga", "3c", 0, 0.5, 0.5], ["Al", "1a", 0, 0, 0], ["N", "4e", 0.2447, 0.2447, 0.2447]], "relaxed_in": "r²SCAN", "starting_structure": "a calculated one from the Open Quantum Materials Database"}, "ground_state": {"method": "r²SCAN", "program": "our DFT code", "energy_above_hull_meV_per_atom": 12, "magnetic_order": "none"}, "notes_on_the_results": {"notes": ["Charges from +3 to −3 were calculated, in a supercell of 72 atoms whose images lie 10.0 Å apart. There, at one mean-value k-point, away from Γ, VASP relaxed 40 defect structures with PBEsol, and then, with r²SCAN, the best at each charge that the defect held. A relaxation stops, often at its first step in the second functional, once it is predicted to gain under 4 meV more in the first or 8 meV in the second, and that gain is counted. One that runs out of steps may have up to 50 meV left. The size correction (after Kumagai and Oba) uses a static permittivity of 9.4.", "Aligned by the mean electrostatic potential, HSE06's valence-band top lies 0.59 eV below r²SCAN's, and its conduction-band bottom 0.24 eV above r²SCAN's, whose gap is 2.80 eV with the supercell's settings. Unless it is said below, a deep level stays put while those edges move, so its depth changes by that edge's shift.", "The level (−1/−2) isn't given: a further hole may well be held like the one before it, but this method can't show how deeply. At the level (−2/−3) the hole is localised on a single N (one with 3 Ga neighbours). Its energy is taken from the orbital that it empties, in the distorted cell with that orbital filled, since r²SCAN would spread it out, and moves with the valence-band top from r²SCAN to HSE06.", "At a charge of −3, its 4 nearest N (at first 1.89 Å away) move about 0.2 Å outwards. At a charge of +1, one N atom nearby moves 2.1 Å, into the empty site, and then has 3 N at 1.55 Å. At a charge of +2, with one unpaired electron and 45% of the atoms' spin on one N, one N atom nearby moves 2.3 Å, into the empty site, and then has 3 N at 1.46 Å. At a charge of +3, one N atom nearby moves 2.0 Å, into the empty site, and then has 3 N at 1.54 Å. At a charge of −2 the defect has the localised hole. 66% of its orbital is on one N. The N's 3 bonds to Ga, of 1.85 Å, lengthen by 0.06 Å.", "These energies put the crystal 12 meV per atom above its competing phases of other formulas, which is within the functional's error, so it is taken as level with them, which narrows the chemical potentials' range or fixes them.", "The following capture's numbers are only for information, and aren't settled, since it isn't known whether both of its states are stable. At a charge of +2 the defect can capture an electron from the conduction-band bottom, which frees 2.45 eV. The atoms then move, by 1.2 amu^½ Å in mass-weighted distance, and give 0.86 eV to phonons, so the emission peaks at 1.59 eV. Of that relaxation, 0.18 eV is the correction for the cell's size, mostly for the ions' polarisation beyond it. The motion and its forces are only those within the cell. By the forces that set off that motion, the phonons' mean energy is 69 meV, and so the Huang–Rhys factor is 12. That makes the band 0.58 eV wide at half its height in the cold, and 0.62 eV at 300 K. The two states' parabolas cross 0.73 eV up, which is the classical barrier to capture without light. Any error in HSE06's gap passes into these energies.", "These further numbers aren't settled. States at a charge of 0 and −1 aren't counted, since this method can't put a further, loosely held hole on the same footing as the trapped first one. If they are counted, then by r²SCAN's own states, at +3, +2, +1, 0, −1, −2 and −3, without the trapped one, (+2/0) lies 0.86 eV above the valence-band top, (0/−1) lies 1.76 eV below the conduction-band bottom and (−1/−2) lies 1.24 eV below the conduction-band bottom. The formation energy in mid-gap is then 7.21 eV, under the conditions of growth that favour the defect most.", "The charge 0 came out stable among r²SCAN's own states, so the level that skips it may be false. Whether a charge more positive than −1 is stable isn't known, since that turns on an energy that this method can't give.", "These numbers aren't settled, and are only for information. The charges that came out stable are +3, +2, +1, −2 and −3. With the Fermi level at the valence-band top, the formation energy came out at 11.02 eV or less at a charge of −1. A bound isn't a run's energy, but that of the next charge with a weakly bound carrier added. Counted from the valence-band top, the runs put the level (+3/+2) at 0.78 eV, the level (+2/+1) at 1.18 eV and the level (+1/−2) at 1.54 eV.", "The size correction reaches 2.9 eV, so the energy at a charge of −3 is less sure. At a charge of +1, +2 and +3 it has in effect become N on Al's site beside a vacancy of N. No barrier to that change was calculated, so a plain vacancy may persist, with other levels. Only the nearest neighbours are listed, so longer bonds may be left out. HSE06 often makes so wide a gap too narrow, by a few tenths of an eV or, in the widest, by over 2 eV, so levels may lie further from one edge or both than is given, and one just inside the true gap may be missed. The edges' error also passes into the formation energies of charged states, and of those with a shallow or localised carrier.", "The remaining notes are on the crystal's structure and ground state.", "Another structure of this formula, one from the Materials Project in space group Pm, lies 8 meV per atom below the crystal."]}, "run_times": {"this_property": ["Our DFT code, r²SCAN single point (8 atoms, 5×5×5 k-mesh): 5 s on 4 vCPUs (AMD EPYC).", "Our DFT code, HSE06 single point (8 atoms, 5×5×5 k-mesh): 6 s on 16 vCPUs (AMD EPYC).", "Our DFT code, r²SCAN single point with band energies (8 atoms, 256 k-points, bands at 4 k-points): 6 s on 4 vCPUs (AMD EPYC).", "Our DFT code, r²SCAN DFPT Γ-point phonons, permittivity and Born charges with their ground state (8 atoms, 256 k-points, further k-points of its own for the field's response): 11 s on 16 vCPUs (AMD EPYC).", "pydefect, finite-size charge corrections, 46 runs: 2 to 3 s each on 4 vCPUs, summing to 1.7 min.", "Its runs, timed or not, include those on the perfect crystal, and any on an element, but not those behind its hull of competing phases."]}}